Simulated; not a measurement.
{"formula": "RbGa3P6O20", "space_group": "C222_1", "property": "refractive index and optical absorption", "method": {"name": "r²SCAN by independent particles, moved to HSE06's gap, without excitons, local fields, phonons or spin–orbit coupling", "program": "dft", "known_error": "In our tests on 54 crystals with direct gaps over 1.2 eV, it missed the refractive index measured below the gap by 3% on average, while Abbe numbers were about a quarter too high, and absorption near the edge was often only half the measured."}, "notes": ["The onsets share the error of HSE06's gap. In our tests on 19 crystals other than halides to which it gave over 6 eV, HSE06 missed the measured gap, mostly an edge of absorption, by 0.65 eV on average, and was usually too narrow.", "The remaining notes are on the crystal's structure and ground state.", "The gap in r²SCAN is typically 20 to 30% too narrow, by our tests."], "structure": {"cell": {"a": 10.017, "b": 13.104, "c": 12.081}, "sites": [["Rb", "4a", 0.0282, 0, 0], ["Ga", "4a", 0.6363, 0, 0], ["Ga", "4b", 0, 0.2554, 0.25], ["Ga", "4b", 0, 0.7948, 0.25], ["P", "8c", 0.055, 0.2949, 0.512], ["P", "8c", 0.2305, 0.3632, 0.6832], ["P", "8c", 0.2385, 0.4358, 0.2234], ["O", "8c", 0.0152, 0.2085, 0.5882], ["O", "8c", 0.0351, 0.3878, 0.9776], ["O", "8c", 0.0802, 0.2585, 0.3965], ["O", "8c", 0.1215, 0.1451, 0.1993], ["O", "8c", 0.1296, 0.3592, 0.2081], ["O", "8c", 0.1299, 0.0984, 0.7688], ["O", "8c", 0.1417, 0.3066, 0.7604], ["O", "8c", 0.1888, 0.4809, 0.6866], ["O", "8c", 0.1993, 0.3356, 0.5574], ["O", "8c", 0.2427, 0.0054, 0.6137]], "relaxed_in": "r²SCAN", "starting_structure": "a measured one from the Crystallography Open Database"}, "values": {"refractive_index_at_long_wavelengths": 1.58, "electronic_permittivity": 2.48, "refractive_index_at_589_nm": 1.59, "refractive_index_at_589_nm_by_polarisation": {"along a": 1.59, "along b": 1.58, "along c": 1.58}, "birefringence_at_long_wavelengths": 0.006, "birefringence_at_589_nm": 0.006, "abbe_number": 82, "onset_of_direct_absorption_at_1_per_μm_eV": 7.67, "onset_above_band_gap_eV": 0.82, "onset_of_direct_absorption_at_10_per_μm_eV": 8.52, "direct_absorption_at_589_nm_per_μm": 0, "efficiency_of_an_ideal_solar_cell_0.5_μm_thick_by_direct_absorption_percent": 0.0}, "ground_state": {"method": "r²SCAN", "program": "dft", "energy_above_hull_meV_per_atom": 0, "magnetic_order": "none"}, "notes_on_the_results": {"notes": ["Every transition is moved up by 1.24 eV, which makes the least direct gap 6.89 eV, as in HSE06. The band gap in HSE06 is 6.85 eV, and without phonons nothing is absorbed between the two.", "The transition across r²SCAN's least direct gap, at Γ, is forbidden or nearly so: its Kane energy 2|p|²/m is under 0.01 eV. The first transition at that point whose mean Kane energy is 1 eV or more lies 1.16 eV higher.", "Direct absorption that is under 1 per μm, but can still matter in a thick piece, begins at the least direct gap of 6.89 eV.", "Some polarisation reaches 1 per μm at 7.55 eV, and at 7.74 eV all of them do, a spread of 0.19 eV. By axis, it is first reached at 7.73 eV along a, 7.74 eV along b and 7.55 eV along c.", "Up to 14 eV, the mean ε₂, smoothed by 0.1 eV, has peaks of 1.2 at 9.6 eV and 3.1 at 11.7 eV."]}, "run_times": {"this_property": ["HSE06 single point with band energies (60 atoms, 8 k-points, bands at 3 k-points): 46 s on 32 vCPUs (AMD EPYC).", "r²SCAN single point with independent-particle optics (60 atoms, 32 k-points, 382 bands, k·p interpolation between the k-points): 85 s on 16 vCPUs (AMD EPYC).", "r²SCAN single point with independent-particle optics (60 atoms, 32 k-points, 1 k-point for the optics, 119 empty bands): 56 s on 16 vCPUs (AMD EPYC).", "Together these used 62 vCPU-minutes."]}}